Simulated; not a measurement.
{"formula": "Ba2EuUO6", "space_group": "P2_1/c", "property": "band gap", "method": {"name": "HSE06, without phonons or spin–orbit coupling", "program": "dft", "known_error": "We have no test on such magnets, and in our tests on four magnetic dioxides of actinides HSE06 missed the measured gap by 0.3 eV on average."}, "notes": ["HSE06 with spin–orbit coupling isn't set up here for magnets.", "Spin–orbit coupling, which is left out, splits a partly filled f shell, and may change this gap markedly.", "The remaining notes are on the crystal's structure and ground state.", "r²SCAN can make the volume of a compound of divalent Eu 5% too small. It also binds trivalent Eu too weakly, by about 0.6 eV for each Eu atom beyond its usual error, in our test against measurement.", "A partly filled 5f shell has several states in r²SCAN, and a calculation can end in one that is up to 0.1 eV per atom above the lowest, with another gap and another ranking of the magnetic orders.", "The ground state's moments on uranium are the spins alone, without the orbital moments that spin–orbit coupling brings. The real moments on uranium, and their order, may be quite different, or they may vanish.", "r²SCAN can give a metal moments that are too large, or that the real one lacks, and can choose the wrong order."], "caution": "Some of these results are doubtful; see the notes after them.", "values": {"band_gap_eV": 1.56, "gap_type": "direct", "valence_top_at": "Γ", "conduction_bottom_at": "Γ", "least_direct_gap_eV": 1.56, "band_gap_with_spin_orbit_eV": null}, "structure": {"cell": {"a": 6.232, "b": 6.218, "c": 10.74, "beta": 125.25}, "sites": [["Ba", "4e", 0.2566, 0.024, 0.75], ["Eu", "2a", 0, 0, 0], ["U", "2d", 0.5, 0, 0.5], ["O", "4e", 0.1857, 0.0205, 0.2638], ["O", "4e", 0.2752, 0.7086, 0.0398], ["O", "4e", 0.3376, 0.2329, 0.0448]], "relaxed_in": "r²SCAN", "starting_structure": "a guess, made by putting other elements into another crystal's structure, and relaxing or resizing it with learned potentials"}, "ground_state": {"method": "r²SCAN", "program": "dft", "energy_above_hull_meV_per_atom": 0, "band_gap_eV": 0.0, "band_gap_with_spin_orbit_eV": 0.0, "magnetic_order": "ferromagnetic", "kind_of_order_is_decided_in_this_method": false}, "notes_on_the_results": {"notes": ["Both edges belong to the majority spin.", "HSE06's state is the lower of two that were found with the d or f orbitals filled differently, by 94 meV per atom.", "The structure was relaxed as a metal's, since r²SCAN leaves it no gap.", "The remaining notes are on the crystal's structure and ground state.", "Learned potentials relaxed some other structures of this formula and put them higher, and DFT didn't calculate them, so one may still be lower.", "Its Eu has a moment of about 6 μB, which marks it as trivalent, or nearly so. The real trivalent ion has no moment in its ground state, since its orbital moment, which is left out here, cancels its spin. r²SCAN also puts its one empty majority-spin 4f level at or just above the Fermi level, which closes any real gap or makes it far too narrow.", "The magnetic order is undecided, since the lowest states are too close to rank with confidence.", "r²SCAN puts europium's filled 4f states too high, which often closes a gap, and then makes its magnetic order unreliable. In that functional the crystal's electrons nearly fill whole bands, so the real one may well be a semiconductor. r²SCAN puts the filled 5f levels of uranium too high and the empty ones too low, which can close a gap, and then makes its magnetic order unreliable. Such salts are usually insulators, so the real crystal may well have a gap."]}, "run_times": {"this_property": ["HSE06 single point with band energies (20 atoms, 48 k-points, bands at 9 k-points, spin-polarised): 13 min on 16 vCPUs (AMD EPYC).", "HSE06 single point with band energies (20 atoms, 48 k-points, bands at 9 k-points, spin-polarised): 20 min on 32 vCPUs (Intel Xeon).", "PBEsol+U single point, 2 runs (20 atoms, 8 k-points, spin-polarised): 31 to 83 s each on 4 vCPUs (Intel Xeon).", "PBEsol+U search for the lowest filling of the orbitals (20 atoms, 8 k-points, spin-polarised, light settings): 7.3 min on 4 vCPUs (Intel Xeon).", "Together these used 15 vCPU-hours."]}}